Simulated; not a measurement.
{"fragment": "H", "formula": "H", "face": "Mo(111)", "about": "Part of a network of reactions for the thermal atomic layer deposition of Mo on itself. The slab was cut from the crystal at rev-vdW-DF2's lattice (a = 3.149 Å), and is 9.7 Å thick, with its lowest 50% of atoms held. In rev-vdW-DF2 its surface energy is 8% above that of the lowest face that was tried, (110). In rev-vdW-DF2's tests of this slab with Cl, CO and an adatom, a finer k-mesh than the energies' moved an energy of adsorption by up to 0.03 eV (1.5%), a wider cell (where the site was the same) by 0.010 eV (0.6%), and more held layers by 0.06 eV (3.7%), where the percentages are of those energies' mean size.", "method": "Plane-wave PAW DFT. rev-vdW-DF2 made the structures and vibrations, from starts that learned potentials proposed, and r²SCAN+rVV10, optB88-vdW and RPBE are single points on those structures. optB88-vdW is close kin to rev-vdW-DF2, so their agreement shows little, and RPBE has no dispersion, so it binds large fragments too weakly. A star marks what is adsorbed. Each fragment is alone in its cell on a clean face, where a film that grows is crowded and rough. Energies are electronic, with no zero-point energy unless they say so. The slab is Mo84, with its lowest 42 atoms held, in a cell of 1.20 nm² by 25 Å, with a dipole correction. Its k-mesh is 2×2 shifted for structures and 3×3 shifted for energies, which are extrapolated from a Gaussian smearing of 0.2 eV. Each energy had a search for lower electronic states. rev-vdW-DF2's also tested for a magnet, and the other methods have spin only where it found one. Free molecules and solids were relaxed in rev-vdW-DF2 too, in cells and meshes of their own, and each method has one cutoff for them and the slab. Atoms count as bonded within 1.22 times the sum of their covalent radii plus 0.1 Å, and hollows of different stacking aren't told apart. Wavenumbers are with the slab held still, so by the reduced mass the stretch of a bond to one of its atoms is too low, by up to about half where that atom is much the lighter.", "search": "The learned potential PET-MAD relaxed 32 starts, which were made by docking it at random sites. Another learned potential relaxed 48 more starts. DFT relaxed 2 of the proposed structures.", "known_errors": ["Against 9 binding energies of H, O and small molecules on Ru, Rh and Ir, derived from measurements, the mean absolute error was 0.33 eV (29% of the mean size) in rev-vdW-DF2, 0.49 (43%) in r²SCAN+rVV10, 0.33 (29%) in optB88-vdW and 0.29 (25%) in RPBE. In rev-vdW-DF2, all of them were too strong. RPBE's error is mostly that of NH₃ and two alkanes, which it binds too weakly or not at all. In rev-vdW-DF2, 7 differences between them of over 0.2 eV (0.61 on average) were 25% off, and 100% had the right sign. So rev-vdW-DF2 missed our pass mark (0.2 eV and 25%, with differences under 50% off and 85% right in sign). Trends between faces are barely tested. No measured case had a halogen, a precursor or a large ligand, or was on Mo or a compound.", "A random 75 early fragments were searched again, about three times as hard and from another seed. In rev-vdW-DF2 that found a state over 0.1 eV lower (3% of a mean formation energy) in 6 of them, by at most 0.8 eV. The larger ones among them had had about 50 to 65 starts on PET-MAD, where later ones have 112."], "formation_energy_eV": {"reaction": "0.5 H2(g) → H*", "rev-vdW-DF2": -0.56, "r²SCAN+rVV10": -0.68, "optB88-vdW": -0.55, "RPBE": -0.46, "range": "0.22 eV, 39% of their mean size (0.13 eV without RPBE)", "signs": "agree"}, "in_rev-vdW-DF2": {"bonded": "H to 2 Mo", "bonds_to_the_slab_Å": {"H1–Mo(s)": [1.88, 1.96]}, "bader_charge_e": -0.44, "work_function_eV": {"clean": 4.27, "with_it": 4.28}, "d_band_centre_of_the_bonded_atoms_when_clean_eV": -0.15, "largest_move_of_a_slab_atom_Å": 0.06, "wavenumbers_cm-1": "273 963 1315", "structure_Å": "H1 0.00 0.00 1.02; Mo(s) -0.27 0.78 -0.67; Mo(s) 0.55 -1.60 0.04"}, "run_times": ["a search for a fragment's poses with the learned potential PET-MAD (85 atoms): 54 s on 16 vCPUs (Intel Xeon).", "relaxations with a learned potential, and not DFT (85 atoms): 4 s on one shared H100.", "rev-vdW-DF2 relaxation of a slab, 3 runs (84 to 85 atoms): 63 to 104 s each on 16 vCPUs (AMD EPYC, Intel Xeon).", "rev-vdW-DF2 single point on a slab, with a search for lower electronic states, 3 runs (84 to 85 atoms): 55 to 929 s each on 16 vCPUs (AMD EPYC, Intel Xeon).", "r²SCAN+rVV10 single point on a slab, with a search for lower electronic states, 2 runs (84 to 85 atoms): 183 to 222 s each on 16 vCPUs (AMD EPYC).", "optB88-vdW single point on a slab, with a search for lower electronic states, 2 runs (84 to 85 atoms): 81 to 133 s each on 16 vCPUs (AMD EPYC, Intel Xeon).", "RPBE single point on a slab, with a search for lower electronic states, 2 runs (84 to 85 atoms): 70 to 168 s each on 16 vCPUs (Intel Xeon).", "rev-vdW-DF2 force constants of an adsorbate by finite differences in the DFT code (85 atoms): 371 s on 16 vCPUs (Intel Xeon)."]}